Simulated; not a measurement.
{"formula": "HfCo4Ag", "space_group": "F-43m", "property": "relaxed structure and formation energy", "method": {"name": "r²SCAN", "program": "dft", "known_error": "On magnetic metals in our tests, it missed measured formation enthalpies by 0.08 eV per atom and volumes by 2% on average. Its competing phases and elements may have used any of our builds. Put on one zero, their energies agreed within 0.13 meV per atom in nine of ten, but about one magnetic run in fifty ended in another state."}, "notes": ["A learned potential took the relaxation's first steps, and DFT finished it. No distortion of lower symmetry was looked for, except any that an order of spins or orbitals brings, so the crystal may be unstable against one.", "The values with spin–orbit coupling rest on a further run, with no atom moved and the spins started along c. All the others leave it out.", "The hull is built from a list of measured and predicted phases of these elements, in the same method. Most of those were relaxed by a learned potential and then loosely by DFT, which in a few left the potential's cell as it was.", "In our tests the cohesive energies of 22 transition metals missed by 0.4 eV per atom on average, and a compound carries its elements' errors in proportion.", "The states at the Fermi level are averaged over about 0.1 eV.", "The formation energy is relative to hcp Hf, ferromagnetic fcc Co (lower in r²SCAN than its usual form) and fcc Ag.", "Our list of phases has no other structure of this formula, so none was compared.", "r²SCAN puts the magnetic metals Cr, Fe and Co too low in energy beside many of their compounds, so one that has been made can seem unstable, most of all where that element is among its competing phases. In our tests, the formation energies of CoSb, Co₂P, Zr₂Co, HfCo₂, FeGe, FeSi and Cr₃Si lay about 0.1 to 0.2 eV per atom above measured ones, but those of Pt's alloys with Cr or Fe (CrPt₃, FePt, FePt₃ and Fe₃Pt) lay about as far below.", "r²SCAN can give a metal moments that are too large, or that the real one lacks, and can choose the wrong order."], "structure": {"cell": {"a": 6.829}, "sites": [["Hf", "4a", 0, 0, 0], ["Co", "16e", 0.6257, 0.6257, 0.6257], ["Ag", "4c", 0.25, 0.25, 0.25]], "relaxed_in": "r²SCAN", "before_relaxation": {"source": "a calculated one from the Alexandria database", "space_group": "F-43m", "cell": {"a": 6.851}, "sites": [["Hf", "4a", 0, 0, 0], ["Co", "16e", 0.6248, 0.6248, 0.6248], ["Ag", "4c", 0.25, 0.25, 0.25]]}}, "values": {"formation_energy_eV_per_atom": -0.08, "energy_above_hull_meV_per_atom": 90, "cohesive_energy_eV_per_atom": 4.77, "band_gap_eV": 0.0, "states_at_fermi_level_per_eV_per_atom": 1.01, "unenhanced_sommerfeld_coefficient_mJ_per_K2_per_mol_of_atoms": 2.37, "density_g_per_cm3": 10.89, "volume_Å3_per_atom": 13.27, "magnetic_order": "ferromagnetic", "kind_of_order_is_decided_in_this_method": true, "net_moment_μB_per_formula_unit": 5.95, "formation_energy_with_spin_orbit_eV_per_atom": -0.083, "band_gap_with_spin_orbit_eV": 0.0, "states_at_fermi_level_with_spin_orbit_per_eV_per_atom": 1.02, "dimensions_of_bonding": 3, "is_polar": false, "nearest_neighbours_Å": {"Co–Co": 2.4, "Co–Ag": 2.83, "Hf–Co": 2.83}, "neighbours": {"Hf": "12 Co at 2.83 Å and 4 Ag at 2.96 Å", "Co": "6 Co (3 at 2.40 and 3 at 2.43 Å), 3 Hf at 2.83 Å and 3 Ag at 2.83 Å [icosahedron]", "Ag": "12 Co at 2.83 Å and 4 Hf at 2.96 Å"}, "lowest_mixture_of_other_formulas": [{"formula": "Hf6Co23", "space_group": "Fm-3m", "share_of_atoms": 0.806, "formation_energy_eV_per_atom": -0.211, "structure_is_from": "the Materials Project"}, {"formula": "Ag", "share_of_atoms": 0.167}, {"formula": "Co", "share_of_atoms": 0.028}], "energy_above_that_mixture_meV_per_atom": 90}, "run_times": {"relaxation_and_ground_state": ["The learned potential PET-OMat, first guess at the structure, which DFT may not use (6 atoms): 10 s on 4 vCPUs (AMD EPYC).", "r²SCAN single point, 2 runs (6 atoms, spin-polarised): 11 s (5×5×5 k-mesh) and 23 s (8×8×8 k-mesh, light settings) on 4 vCPUs (AMD EPYC).", "r²SCAN relaxation (6 atoms, 8×8×8 k-mesh, spin-polarised, 6 steps): 20 s on 4 vCPUs (AMD EPYC).", "r²SCAN relaxation, 4 runs (spin-polarised): from 15 s (6 atoms, 8×8×8 k-mesh, 6 steps) to 33 s (12 atoms, 256 k-points, 7 steps) on 16 vCPUs, summing to 94 s.", "r²SCAN single point, 9 runs: from 8 s (6 atoms, 8×8×8 k-mesh, light settings) to 43 s (12 atoms, 256 k-points, spin-polarised, light settings) on 4 vCPUs, summing to 4.2 min.", "r²SCAN single point, 2 runs (12 atoms, spin-polarised): 18 s (500 k-points) and 23 s (576 k-points) on 16 vCPUs (AMD EPYC).", "r²SCAN single point with band energies (6 atoms, 10×10×10 k-mesh, bands at 108 k-points, spin-polarised): 38 s on 4 vCPUs (AMD EPYC).", "r²SCAN single point with density of states (6 atoms, 6×6×6 k-mesh, 12×12×12 k-mesh for the density of states, spin-polarised): 19 s on 4 vCPUs (AMD EPYC).", "r²SCAN+SOC single point with density of states (6 atoms, 6×6×6 k-mesh, 12×12×12 k-mesh for the density of states): 18 s on 16 vCPUs (AMD EPYC).", "Together these used 66 vCPU-minutes."]}}